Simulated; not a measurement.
{"formula": "InAlP2", "space_group": "I-42d", "property": "point defect", "of": {"defect": "O on P's site"}, "method": {"name": "r²SCAN supercell at one k-point, searched from several starting structures in PBEsol, corrected for its size, and set against HSE06's band edges", "program": "VASP 6.6.1, with our DFT code for the band edges and the permittivity, and pydefect 0.10.1 for the correction", "known_error": "Twenty donors' levels were 0.15 eV from measured ones on average, but the seven deeper than 0.1 eV were 0.4 off and the worst 1.4; formation energies were 0.5 eV off for Schottky and Frenkel pairs, nearly all in halides, and a like calculation of neutral oxygen vacancies was 0.8 eV off."}, "notes": ["Charges from +1 to −3 were calculated, in a supercell of 48 atoms whose images lie 10.6 Å apart. There, at one mean-value k-point, away from Γ, VASP relaxed 17 defect structures with PBEsol, and then, with r²SCAN, the best at each charge that the defect held. A relaxation stops, often at its first step in the second functional, once it is predicted to gain under 4 meV more in the first or 8 meV in the second, and that gain is counted. One that runs out of steps may have up to 50 meV left. The size correction (after Kumagai and Oba) uses a static permittivity of 10.9 to 11.1 by axis.", "O₂ is taken as no richer than at 1000 K and 1 bar, and all else is at 0 K.", "The remaining notes are on the crystal's structure and ground state.", "The gap in r²SCAN is typically 20 to 30% too narrow, by our tests."], "caution": "Some of these results are doubtful; see the notes after them.", "values": {"host_band_gap_eV": 2.36, "stable_charges": [1, -1], "transition_levels": [{"charges": "+1/-1", "above_valence_band_eV": 1.24, "below_conduction_band_eV": 1.11}], "formation_energy_with_fermi_level_at_valence_band_top_eV": {"+1": 1.38, "0": 2.73, "-1": 3.87, "-2": 6.51, "-3": 9.46}, "formation_energy_with_fermi_level_in_mid_gap_eV": 2.56, "growth_for_these_energies": {"favours_the_defect": "most", "chemical_potentials_from_elements_at_0_K_eV": {"O": -5.02, "P": -0.76}, "in_equilibrium_with": ["elemental In", "solid InP from the Materials Project", "solid Al₂O₃ from the Materials Project"]}, "capture_of_a_carrier": {"charge_before": 0, "captures": "electron", "zero_phonon_line_eV": 1.22, "relaxation_energy_eV": 0.63, "mean_phonon_energy_meV": 26, "huang_rhys_factor": 24.5, "classical_barrier_to_nonradiative_capture_eV": 0.14, "emission_peak_if_radiative_eV": 0.59, "emission_width_at_300_K_eV": 0.44}}, "structure": {"cell": {"a": 5.691, "c": 11.327}, "sites": [["In", "4a", 0, 0, 0], ["Al", "4b", 0, 0, 0.5], ["P", "8d", 0.2773, 0.25, 0.125]], "relaxed_in": "r²SCAN", "starting_structure": "a calculated one from the Alexandria database"}, "ground_state": {"method": "r²SCAN", "program": "our DFT code", "energy_above_hull_meV_per_atom": 0, "magnetic_order": "none"}, "notes_on_the_results": {"notes": ["Aligned by the mean electrostatic potential, HSE06's valence-band top lies 0.28 eV below r²SCAN's, and its conduction-band bottom 0.07 eV above r²SCAN's, whose gap is 2.00 eV with the supercell's settings. Unless it is said below, a deep level stays put while those edges move, so its depth changes by that edge's shift.", "The level (+1/−1) takes more than one electron at once (negative U), and there the charge 0 lies 0.11 eV higher.", "At a charge of +1, it has 2 Al at 1.83 Å, where P had 2 Al at 2.37 Å and 2 In at 2.55 Å (of which 2 In are now 2.96 to 3.08 Å away), and lies 0.4 Å off the site. At a charge of −1, it has 2 Al at 1.76 Å, where P had 2 Al at 2.37 Å and 2 In at 2.55 Å (of which 2 In are now 2.85 to 3.01 Å away), and lies 0.9 Å off the site.", "At a charge of 0 the defect can capture an electron from the conduction-band bottom, which frees 1.22 eV. The atoms then move, by 5.0 amu^½ Å in mass-weighted distance, and give 0.63 eV to phonons, so the emission peaks at 0.59 eV. Of that relaxation, 0.06 eV is the correction for the cell's size, mostly for the ions' polarisation beyond it. The motion and its forces are only those within the cell. By the forces that set off that motion, the phonons' mean energy is 26 meV, and so the Huang–Rhys factor is 25. That makes the band 0.30 eV wide at half its height in the cold, and 0.44 eV at 300 K. The two states' parabolas cross 0.14 eV up, which is the classical barrier to capture without light. Any error in HSE06's gap passes into these energies. This capture is at the level (0/−1), 1.14 eV above the valence-band top and 1.22 eV below the conduction-band bottom. That isn't among the levels above, since the state at a charge of 0 misses being stable by 0.11 eV where it comes nearest. In that state, with one unpaired electron and 57% of the atoms' spin on two In and one O, it has 2 Al at 1.83 Å and 1 In at 2.68 Å, where P had 2 Al at 2.37 Å and 2 In at 2.55 Å (of which 1 In is now 2.86 Å away), and lies 0.5 Å off the site. Stiff modes rule the phonons' mean energy, so the Huang–Rhys factor is a lower bound. In our tests in GaN, this method's emission peaks were 0.15 to 0.9 eV too low.", "The size correction reaches 1.7 eV, so the energy at a charge of −3 is less sure. Only the nearest neighbours are listed, so longer bonds may be left out."]}, "run_times": {"this_property": ["Our DFT code, r²SCAN single point (8 atoms, 75 k-points): 5 s on 4 vCPUs (AMD EPYC).", "Our DFT code, HSE06 single point with band energies (8 atoms, 75 k-points, bands at 3 k-points): 38 s on 16 vCPUs (AMD EPYC).", "Our DFT code, r²SCAN single point with band energies (8 atoms, 5×5×5 k-mesh, bands at 4 k-points): 6 s on 4 vCPUs (AMD EPYC).", "Our DFT code, r²SCAN DFPT Γ-point phonons, permittivity and Born charges with their ground state (8 atoms, 75 k-points, 7×7×7 k-mesh for the density and further k-points of its own for the field's response): 26 s on 16 vCPUs (AMD EPYC).", "pydefect, finite-size charge corrections, 20 runs: 1 to 3 s each on 4 vCPUs (AMD EPYC), summing to 40 s.", "Its runs, timed or not, include those on the perfect crystal, and any on an element, but not those behind its hull of competing phases."]}}